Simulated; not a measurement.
{"formula": "C11H11FN2OS", "space_group": "P-1", "property": "electric field gradients and quadrupole couplings", "method": {"name": "r²SCAN+rVV10", "program": "dft", "known_error": "In our tests on 74 crystals, 83 quadrupole couplings of various elements lay typically 10% from the measured ones, and within 25% four times in five, though small ones can be far off."}, "notes": ["The gradients are for atoms at rest. Vzz is the tensor's principal value of largest size. A coupling is the size of eQVzz/h, for the isotope's tabulated quadrupole moment Q (Stone, IAEA, INDC(NDS)-0833, 2021). A site's number counts its element's sites in the structure's order.", "Our tests had no ²H, and no ¹⁴N in a molecule. Where water or a CH₃, NH₃ or NH₄ group turns, a measured coupling is an average, and can be far smaller.", "The remaining notes are on the crystal's structure and ground state.", "In a crystal of molecules, the gap in r²SCAN+rVV10 was typically 35 to 45% narrower than by G₀W₀ in our tests."], "caution": "Some of these results are doubtful; see the notes after them.", "values": {"sites": {"C1": {"Vzz_1e21_V_per_m2": 3.7, "asymmetry": 0.48}, "C2": {"Vzz_1e21_V_per_m2": 3.77, "asymmetry": 0.83}, "C3": {"Vzz_1e21_V_per_m2": 2.41, "asymmetry": 0.41}, "C4": {"Vzz_1e21_V_per_m2": -1.11, "asymmetry": 0.86}, "C5": {"Vzz_1e21_V_per_m2": 2.3, "asymmetry": 0.23}, "C6": {"Vzz_1e21_V_per_m2": 2.83, "asymmetry": 0.04}, "C7": {"Vzz_1e21_V_per_m2": -4.43, "asymmetry": 0.91}, "C8": {"Vzz_1e21_V_per_m2": 2.71, "asymmetry": 0.1}, "C9": {"Vzz_1e21_V_per_m2": 2.44, "asymmetry": 0.83}, "C10": {"Vzz_1e21_V_per_m2": 2.19, "asymmetry": 0.25}, "C11": {"Vzz_1e21_V_per_m2": 3.17, "asymmetry": 0.27}, "H1": {"Vzz_1e21_V_per_m2": 2.66, "asymmetry": 0.03, "isotope": "2H", "quadrupole_coupling_size_MHz": 0.184, "highest_NQR_line_MHz": 0.139}, "H2": {"Vzz_1e21_V_per_m2": 2.64, "asymmetry": 0.07, "isotope": "2H", "quadrupole_coupling_size_MHz": 0.183, "highest_NQR_line_MHz": 0.14}, "H3": {"Vzz_1e21_V_per_m2": 2.79, "asymmetry": 0.04, "isotope": "2H", "quadrupole_coupling_size_MHz": 0.192, "highest_NQR_line_MHz": 0.146}, "H4": {"Vzz_1e21_V_per_m2": 2.86, "asymmetry": 0.06, "isotope": "2H", "quadrupole_coupling_size_MHz": 0.197, "highest_NQR_line_MHz": 0.151}, "H5": {"Vzz_1e21_V_per_m2": 2.63, "asymmetry": 0.1, "isotope": "2H", "quadrupole_coupling_size_MHz": 0.181, "highest_NQR_line_MHz": 0.141}, "H6": {"Vzz_1e21_V_per_m2": 2.81, "asymmetry": 0.07, "isotope": "2H", "quadrupole_coupling_size_MHz": 0.194, "highest_NQR_line_MHz": 0.149}, "H7": {"Vzz_1e21_V_per_m2": 2.87, "asymmetry": 0.07, "isotope": "2H", "quadrupole_coupling_size_MHz": 0.199, "highest_NQR_line_MHz": 0.153}, "H8": {"Vzz_1e21_V_per_m2": 2.76, "asymmetry": 0.07, "isotope": "2H", "quadrupole_coupling_size_MHz": 0.191, "highest_NQR_line_MHz": 0.146}, "H9": {"Vzz_1e21_V_per_m2": 2.69, "asymmetry": 0.06, "isotope": "2H", "quadrupole_coupling_size_MHz": 0.186, "highest_NQR_line_MHz": 0.142}, "H10": {"Vzz_1e21_V_per_m2": 2.89, "asymmetry": 0.07, "isotope": "2H", "quadrupole_coupling_size_MHz": 0.2, "highest_NQR_line_MHz": 0.153}, "H11": {"Vzz_1e21_V_per_m2": 3.27, "asymmetry": 0.2, "isotope": "2H", "quadrupole_coupling_size_MHz": 0.226, "highest_NQR_line_MHz": 0.181}, "O": {"Vzz_1e21_V_per_m2": -15.8, "asymmetry": 0.02, "isotope": "17O", "quadrupole_coupling_size_MHz": 9.81, "highest_NQR_line_MHz": 2.94}, "N1": {"Vzz_1e21_V_per_m2": -7.56, "asymmetry": 0.17, "Vzz_axis": "at 88° to its shortest bond (to C)", "isotope": "14N", "quadrupole_coupling_size_MHz": 3.74, "highest_NQR_line_MHz": 2.96}, "N2": {"Vzz_1e21_V_per_m2": -7.29, "asymmetry": 0.37, "Vzz_axis": "at 85° to the line to its nearest atom, an H", "isotope": "14N", "quadrupole_coupling_size_MHz": 3.6, "highest_NQR_line_MHz": 3.03}, "S": {"Vzz_1e21_V_per_m2": 21.3, "asymmetry": 0.67, "isotope": "33S", "quadrupole_coupling_size_MHz": 35.8, "highest_NQR_line_MHz": 19.2}, "F": {"Vzz_1e21_V_per_m2": 27.2, "asymmetry": 0.15}}}, "structure": {"cell": {"a": 6.263, "b": 8.791, "c": 10.723, "alpha": 112.39, "beta": 93.57, "gamma": 101.83}, "sites": [["C", "2i", 0.0335, 0.2167, 0.2963], ["C", "2i", 0.025, 0.207, 0.5194], ["C", "2i", 0.024, 0.9662, 0.8029], ["C", "2i", 0.0699, 0.7502, 0.3506], ["C", "2i", 0.0888, 0.7988, 0.032], ["C", "2i", 0.1374, 0.9665, 0.1264], ["C", "2i", 0.1241, 0.2993, 0.9901], ["C", "2i", 0.2371, 0.0692, 0.8286], ["C", "2i", 0.2544, 0.683, 0.5674], ["C", "2i", 0.2892, 0.2373, 0.9227], ["C", "2i", 0.3135, 0.7614, 0.3738], ["H", "2i", 0.0212, 0.3795, 0.7166], ["H", "2i", 0.0189, 0.7043, 0.7512], ["H", "2i", 0.0361, 0.8356, 0.3051], ["H", "2i", 0.2114, 0.7451, 0.9747], ["H", "2i", 0.2114, 0.2621, 0.3297], ["H", "2i", 0.3028, 0.047, 0.1454], ["H", "2i", 0.3638, 0.0187, 0.7736], ["H", "2i", 0.3741, 0.7026, 0.2784], ["H", "2i", 0.408, 0.8941, 0.4235], ["H", "2i", 0.4533, 0.3197, 0.9432], ["H", "2i", 0.4814, 0.6174, 0.4478], ["O", "2i", 0.1861, 0.1486, 0.5009], ["N", "2i", 0.0749, 0.7557, 0.5826], ["N", "2i", 0.352, 0.6725, 0.4593], ["S", "2i", 0.3491, 0.6135, 0.6818], ["F", "2i", 0.1736, 0.4631, 0.0816]], "relaxed_in": "r²SCAN+rVV10", "starting_structure": "a measured one from the Crystallography Open Database"}, "ground_state": {"method": "r²SCAN+rVV10", "program": "dft", "energy_above_hull_meV_per_atom": 218, "magnetic_order": "none"}, "notes_on_the_results": {"notes": ["By Löwdin's projections, N1's p orbital along the axis of Vzz holds 1.55 electrons, and the two across it 1.18 each on average; N2's p orbital along the axis of Vzz holds 1.56 electrons, and the two across it 1.23 each on average. These counts move charge from anions to cations, so they compare only between sites with like neighbours, and to about 0.03 electron. In our tests such counts followed large changes of a gradient, but not always those of about 10%.", "Where the asymmetry is near 1, Vzz's sign and axis say little.", "The remaining notes are on the crystal's structure and ground state.", "Its volume ends 8% smaller than in the measured structure from which it began. The calculation leaves out thermal and zero-point expansion."]}, "run_times": {"this_property": ["r²SCAN+rVV10 single point with electric field gradients (54 atoms, 72 k-points): 23 s on 16 vCPUs (AMD EPYC).", "r²SCAN+rVV10 single point (54 atoms, 72 k-points): 32 s on 16 vCPUs (AMD EPYC).", "Together these used 15 vCPU-minutes."]}}